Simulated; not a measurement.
{"formula": "CsDyS2", "space_group": "P6_3/mmc", "property": "lattice thermal conductivity", "of": {"temperature_K": 300}, "method": {"name": "the phonons' Boltzmann equation with three-phonon, four-phonon and isotope scattering, and wave-like tunnelling between branches, on forces from r²SCAN+rVV10", "program": "Our DFT code, phono3py 4.13 and FourPhonon 1.3, with our own scripts for the force constants", "known_error": "In our test of r²SCAN near 300 K on 44 crystals that are bonded in three dimensions, it lay typically 13% above single crystals' measured values and 50% above polycrystals', and one in ten was off by a factor of 2."}, "notes": ["The crystal is taken as perfectly ordered, and any mixing of its elements on one kind of site, as in a solid solution, would usually lower the conductivity, and greatly if their masses differ widely.", "The conductivity is a mean over directions, for the perfect lattice as it is at 0 K, whether or not that survives to this temperature.", "The force constants were fitted to the forces in 78 randomly displaced supercells, with Born charges found by perturbation theory in our DFT code with r²SCAN.", "The strongest bonds set the cubic forces' share, which says little of a loosely held atom.", "The carriers' medians are weighted by the heat that each mode carries, and that of the free path needn't be the product of the other two. These medians follow whichever modes still carry the heat, so more scattering can raise them.", "Branches are counted from the lowest at each wavevector.", "The phonons' mesh has 1,445 wavevectors, and a listed mode's share of the heat is that of all its equivalent wavevectors together. The modes nearest Γ also stand for the longer waves that the mesh misses, so their shares, and those of the lowest frequencies, depend on the mesh.", "Tunnelling between branches is in the conductivity, and is left out of the shares of the heat and of the medians.", "The grains' walls are taken to scatter every phonon. The values by axis within one grain include tunnelling.", "The 4f levels of Dy, which scatter phonons and hold heat in a real crystal, are left out.", "Wavevectors q are in the reciprocal axes of the conventional cell.", "Our tests of these vibrations against measurement had no crystal with a partly filled 4f shell in the core.", "The remaining notes are on the crystal's structure and ground state.", "Dy is calculated as trivalent, with its 4f electrons held in the core, so their moment and levels are left out. Its PAW file is pslibrary's, regenerated with an added f projector that was set by agreement with VASP.", "The gap in r²SCAN+rVV10 is usually too narrow, but the 4f levels that are left out, above all Pr's and Tb's, can really lie inside a wide gap, and make the real one narrower still."], "caution": "Some of these results are doubtful; see the notes after them.", "structure": {"cell": {"a": 4.051, "c": 16.008}, "sites": [["Cs", "2c", "1/3", "2/3", 0.25], ["Dy", "2a", 0, 0, 0], ["S", "4f", "1/3", "2/3", 0.5916]], "relaxed_in": "r²SCAN+rVV10", "starting_structure": "a calculated one from the Materials Project"}, "values": {"conductivity_W_per_m_K": 4.1, "conductivity_by_axis_W_per_m_K": {"a": 4.8, "b": 4.8, "c": 2.6}, "isotopically_pure_conductivity_W_per_m_K": 4.1, "conductivity_in_100_nm_grains_W_per_m_K": 2.8, "conductivity_by_axis_within_one_100_nm_grain_W_per_m_K": {"a": 3.4, "b": 3.4, "c": 1.6}, "frequency_below_which_heat_is_carried_in_100_nm_grains_cm-1": {"50%": 60, "90%": 114}, "percent_of_heat_by_the_lowest_three_branches_in_100_nm_grains": 38, "lattice_thermal_diffusivity_mm2_per_s": 3.0, "isochoric_heat_capacity_MJ_per_m3_K": 1.38, "heat_carriers": {"median_free_path_nm": 27, "median_speed_km_per_s": 2.0, "median_lifetime_ps": 15, "percent_of_heat_capacity_that_carries_half_the_heat": 2.8}, "frequency_below_which_heat_is_carried_cm-1": {"50%": 52, "90%": 107}, "percent_of_heat_by_frequency_cm-1": {"0 to 20": 11, "20 to 40": 26, "40 to 60": 24, "60 to 80": 14, "80 to 100": 12, "100 to 120": 7, "120 to 140": 1, "over 140": 5}, "percent_of_heat_by_branch": {"1": 13, "2": 18, "3": 19, "4": 6, "5": 7, "6": 4, "7 to 24": 34}, "modes_that_carry_the_most_heat": [{"branch": 3, "at": "q = (1/17, 0, 0)", "equivalent_wavevectors": 6, "frequency_cm-1": 22, "speed_km_per_s": 3.9, "lifetime_ps": 100, "percent_of_heat": 5.8}, {"branch": 2, "at": "q = (1/17, 0, 1/5)", "equivalent_wavevectors": 12, "frequency_cm-1": 17, "speed_km_per_s": 2.3, "lifetime_ps": 110, "percent_of_heat": 3.5}, {"branch": 3, "at": "q = (1/17, 0, 1/5)", "equivalent_wavevectors": 12, "frequency_cm-1": 28, "speed_km_per_s": 3.9, "lifetime_ps": 30, "percent_of_heat": 2.7}, {"branch": 2, "at": "q = (1/17, 0, 0)", "equivalent_wavevectors": 6, "frequency_cm-1": 13, "speed_km_per_s": 2.2, "lifetime_ps": 140, "percent_of_heat": 2.6}, {"branch": 3, "at": "q = (0, 0, 1/5)", "equivalent_wavevectors": 2, "frequency_cm-1": 17, "speed_km_per_s": 4.2, "lifetime_ps": 130, "percent_of_heat": 2.1}, {"branch": 1, "at": "q = (1/17, 0, 1/5)", "equivalent_wavevectors": 12, "frequency_cm-1": 16, "speed_km_per_s": 2.2, "lifetime_ps": 50, "percent_of_heat": 1.5}, {"branch": 5, "at": "q = (1/17, 0, 2/5)", "equivalent_wavevectors": 12, "frequency_cm-1": 40, "speed_km_per_s": 3.8, "lifetime_ps": 19, "percent_of_heat": 1.2}, {"branch": 2, "at": "q = (1/17, 0, 2/5)", "equivalent_wavevectors": 12, "frequency_cm-1": 24, "speed_km_per_s": 2.3, "lifetime_ps": 45, "percent_of_heat": 1.1}], "heat_capacity_weighted_anharmonic_linewidth_percent_of_frequency": 1.6, "cubic_forces_at_classical_thermal_displacements_percent_of_harmonic": 19, "four_phonon_percent_of_heat_carrying_phonons_scattering": 10, "tunnelling_percent_of_conductivity": 2}, "ground_state": {"method": "r²SCAN+rVV10", "program": "our DFT code", "energy_above_hull_meV_per_atom": 0, "magnetic_order_without_4f_moments": "none"}, "notes_on_the_results": {"notes": ["The conductivity would be 15% higher without four-phonon scattering, and 7% lower in the relaxation-time approximation.", "Our own correction for the longest sound waves, which phono3py's mesh samples poorly, gives 8% of the conductivity.", "By the fitted force constants, the lowest optical mode at Γ is 38 cm⁻¹, moving the atoms mostly perpendicular to c, with 79% of its kinetic energy on Dy and 21% on S; and the lowest mode of the waves that double the cell, at A, is 23 cm⁻¹, moving the atoms mostly perpendicular to c, with 51% of its kinetic energy on Dy, 32% on Cs and 18% on S. Under 40 cm⁻¹ the fit can be off by tens of cm⁻¹, and can hide a weak instability. A mode can be low because its atoms are heavy, so these shares needn't show which atom is held most loosely.", "A separate calculation of its harmonic spectrum, by frozen waves, found no imaginary mode at its own wavevectors."]}, "run_times": {"this_property": ["Drawing of randomly displaced supercells: 1 s on 4 vCPUs (AMD EPYC).", "Our DFT code, r²SCAN+rVV10 single point, 56 runs: from 7 s (40 atoms, 4 k-points) to 24 s (40 atoms, 24 k-points) on 16 vCPUs (AMD EPYC), summing to 9.6 min.", "Our DFT code, r²SCAN+rVV10 single point, 26 runs: from 12 s (24 atoms, 8 k-points) to 23 s (32 atoms, 6 k-points) on 4 vCPUs (AMD EPYC), summing to 7.3 min.", "Our DFT code, r²SCAN DFPT permittivity and Born charges with their ground state (8 atoms, 72 k-points, 72-point k-mesh for the field's response in a reduced basis, 200-point k-mesh for the sum of the electric susceptibility): 1.9 min on 4 vCPUs (AMD EPYC).", "phono3py and FourPhonon, phonon Boltzmann transport with three-phonon scattering and randomly sampled four-phonon processes, after a fit of force constants to given forces (8 atoms, 1,445 three-phonon q-points): 4.8 min on 16 vCPUs (AMD EPYC).", "Together these used 4.5 vCPU-hours."]}}